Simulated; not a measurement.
{"material": "amorphous Zr₀.₉Ba₀.₁O₁.₉ on 4H-SiC", "family": "amorphous insulators on GaN and silicon carbide", "design": {"channel": "4H-SiC", "host": "Zr", "guest": "Ba", "share": 0.1, "nitrogen": 0}, "what": "one periodic stack of amorphous Zr₀.₉Ba₀.₁O₁.₉ and 4H-SiC(0001), with two interfaces", "formula": "Ba3Zr28C120H24O71Si120", "method": "Quenched from the melt with the learned potential PET-MAD, and partly relaxed in r²SCAN with the channel's inner planes held. The barriers use this stack's line-up, HSE06 edges for the channel, and dielectric-dependent PBE0 edges for the vibrating glass. The channel is two mirrored halves, whose backs are capped with hydrogen and face each other across a gap.", "check_against_measurements": {"summary": "Barriers for holes were compared with 18 photoemission values from three groups, mostly of simple oxides on GaN. A change of insulator within one group's values was 0.63 eV off, against 1.03 eV for predicting no change, but among the metal oxides alone it was hardly better than predicting no change. Barriers for electrons failed the same check (1.6 eV off, no better than no change), and oxynitrides, the interface's own dipole and the other properties are unchecked.", "properties": {"barrier for holes": {"bar": "missed, with an error in a change of 0.63 eV, where 0.5 was allowed and predicting no change gives 1.03", "least_change_taken_as_resolved": "0.65 eV"}}, "failed": {"barrier for electrons": "an error in a change of 1.63 eV, against a bar of 0.50 and 1.60 for predicting no change"}}, "known_limit": "Against 12 measured cases on GaN and SiC, ten of this method's conduction edges were within about 0.8 eV, as often high as low. MgO's was about 3 eV too low, and that of an oxide of Al and Ti 1.5 eV too high. So a change in the barrier for electrons between insulators was no better than predicting none.", "caveats": ["By our own rule, a cell is partly crystallised if its cations' strongest Bragg peak is over half a perfect crystal's. Glassy ones have 0.15 to 0.4 of it, and some lie between.", "The hybrid's gaps of these glasses can miss those of real films by about 2 eV either way. Silica's is 9.9 eV against a measured 8.9 (Afanas'ev and Stesmans, 2000), and MgO's barriers on GaN are 2.3 eV for holes and 0.1 for electrons, against a measured 1.2 and 2.8 (Supardan and colleagues, 2019)."], "quench_ps": 13.8, "partly_crystallised": false, "strongest_bragg_peak_of_the_cations": 0.312, "barriers_ev": {"electrons": 0.46, "holes": 1.976}, "r2scan_gap_at_one_k_point_ev": 2.87, "largest_force_left_ev_angstrom": 0.106, "structure_from_learned_potential": {"lattice_angstrom": [[9.228, 5.328, 0.0], [-9.228, 5.328, 0.0], [0.0, 0.0, 44.172]], "sites_fractional": [["Si", 0.9994, 0.5028, 0.6192], ["Si", 0.1705, 0.8348, 0.6214], ["Si", 0.0023, 0.0024, 0.6214], ["Si", 0.1694, 0.3372, 0.6216], ["Si", 0.3333, 0.6701, 0.6213], ["Si", 0.3343, 0.1701, 0.6196], ["Si", 0.5001, 0.5016, 0.6192], ["Si", 0.6674, 0.8363, 0.6199], ["Si", 0.5015, 0.0053, 0.6198], ["Si", 0.6677, 0.3395, 0.6209], ["Si", 0.8351, 0.6724, 0.6211], ["Si", 0.8351, 0.1711, 0.6212], ["C", 0.1682, 0.6687, 0.6062], ["C", 0.334, 0.0023, 0.6061], ["C", 0.1669, 0.1697, 0.6068], ["C", 0.334, 0.5039, 0.6064], ["C", 0.4997, 0.8364, 0.6066], ["C", 0.5013, 0.3358, 0.6056], ["C", 0.6679, 0.6697, 0.6062], ["C", 0.8355, 0.0038, 0.6069], ["C", 0.6692, 0.1722, 0.6066], ["C", 0.8328, 0.5046, 0.6062], ["C", 0.0031, 0.8361, 0.6071], ["C", 0.0017, 0.335, 0.6067], ["Si", 0.1672, 0.6671, 0.5635], ["Si", 0.3332, 0.0001, 0.5634], ["Si", 0.1664, 0.1672, 0.5638], ["Si", 0.3331, 0.5007, 0.5636], ["Si", 0.4995, 0.8335, 0.5636], ["Si", 0.5004, 0.3336, 0.5632], ["Si", 0.667, 0.6672, 0.5634], ["Si", 0.8339, 0.0009, 0.5638], ["Si", 0.6672, 0.1679, 0.5636], ["Si", 0.8328, 0.5008, 0.5635], ["Si", 0.0006, 0.8336, 0.5639], ["Si", 0.0002, 0.3331, 0.5637], ["C", 0.1667, 0.5, 0.5493], ["C", 0.3333, 0.8333, 0.5493], ["C", 0.1667, 1.0, 0.5493], ["C", 0.3333, 0.3333, 0.5493], ["C", 0.5, 0.6667, 0.5493], ["C", 0.5, 0.1667, 0.5493], ["C", 0.6667, 0.5, 0.5493], ["C", 0.8333, 0.8333, 0.5493], ["C", 0.6667, 1.0, 0.5493], ["C", 0.8333, 0.3333, 0.5493], ["C", 0.0, 0.6667, 0.5493], ["C", 0.0, 0.1667, 0.5493], ["Si", 0.1667, 0.5, 0.5064], ["Si", 0.3333, 0.8333, 0.5064], ["Si", 0.1667, 1.0, 0.5064], ["Si", 0.3333, 0.3333, 0.5064], ["Si", 0.5, 0.6667, 0.5064], ["Si", 0.5, 0.1667, 0.5064], ["Si", 0.6667, 0.5, 0.5064], ["Si", 0.8333, 0.8333, 0.5064], ["Si", 0.6667, 1.0, 0.5064], ["Si", 0.8333, 0.3333, 0.5064], ["Si", 0.0, 0.6667, 0.5064], ["Si", 0.0, 0.1667, 0.5064], ["C", 0.1667, 0.6667, 0.4921], ["C", 0.3333, 0.0, 0.4921], ["C", 0.1667, 0.1667, 0.4921], ["C", 0.3333, 0.5, 0.4921], ["C", 0.5, 0.8333, 0.4921], ["C", 0.5, 0.3333, 0.4921], ["C", 0.6667, 0.6667, 0.4921], ["C", 0.8333, 0.0, 0.4921], ["C", 0.6667, 0.1667, 0.4921], ["C", 0.8333, 0.5, 0.4921], ["C", 0.0, 0.8333, 0.4921], ["C", 0.0, 0.3333, 0.4921], ["Si", 0.1667, 0.6667, 0.4494], ["Si", 0.3333, 0.0, 0.4494], ["Si", 0.1667, 0.1667, 0.4494], ["Si", 0.3333, 0.5, 0.4494], ["Si", 0.5, 0.8333, 0.4494], ["Si", 0.5, 0.3333, 0.4494], ["Si", 0.6667, 0.6667, 0.4494], ["Si", 0.8333, 0.0, 0.4494], ["Si", 0.6667, 0.1667, 0.4494], ["Si", 0.8333, 0.5, 0.4494], ["Si", 0.0, 0.8333, 0.4494], ["Si", 0.0, 0.3333, 0.4494], ["C", 1.0, 0.5, 0.4353], ["C", 0.1667, 0.8333, 0.4353], ["C", 0.0, 0.0, 0.4353], ["C", 0.1667, 0.3333, 0.4353], ["C", 0.3333, 0.6667, 0.4353], ["C", 0.3333, 0.1667, 0.4353], ["C", 0.5, 0.5, 0.4353], ["C", 0.6667, 0.8333, 0.4353], ["C", 0.5, 1.0, 0.4353], ["C", 0.6667, 0.3333, 0.4353], ["C", 0.8333, 0.6667, 0.4353], ["C", 0.8333, 0.1667, 0.4353], ["Si", 1.0, 0.5, 0.3924], ["Si", 0.1667, 0.8333, 0.3924], ["Si", 0.0, 0.0, 0.3924], ["Si", 0.1667, 0.3333, 0.3924], ["Si", 0.3333, 0.6667, 0.3924], ["Si", 0.3333, 0.1667, 0.3924], ["Si", 0.5, 0.5, 0.3924], ["Si", 0.6667, 0.8333, 0.3924], ["Si", 0.5, 1.0, 0.3924], ["Si", 0.6667, 0.3333, 0.3924], ["Si", 0.8333, 0.6667, 0.3924], ["Si", 0.8333, 0.1667, 0.3924], ["C", 0.1667, 0.6667, 0.3781], ["C", 0.3333, 0.0, 0.3781], ["C", 0.1667, 0.1667, 0.3781], ["C", 0.3333, 0.5, 0.3781], ["C", 0.5, 0.8333, 0.3781], ["C", 0.5, 0.3333, 0.3781], ["C", 0.6667, 0.6667, 0.3781], ["C", 0.8333, 0.0, 0.3781], ["C", 0.6667, 0.1667, 0.3781], ["C", 0.8333, 0.5, 0.3781], ["C", 0.0, 0.8333, 0.3781], ["C", 0.0, 0.3333, 0.3781], ["H", 0.1667, 0.6667, 0.3539], ["H", 0.3333, 0.0, 0.3539], ["H", 0.1667, 0.1667, 0.3539], ["H", 0.3333, 0.5, 0.3539], ["H", 0.5, 0.8333, 0.3539], ["H", 0.5, 0.3333, 0.3539], ["H", 0.6667, 0.6667, 0.3539], ["H", 0.8333, 0.0, 0.3539], ["H", 0.6667, 0.1667, 0.3539], ["H", 0.8333, 0.5, 0.3539], ["H", 0.0, 0.8333, 0.3539], ["H", 0.0, 0.3333, 0.3539], ["Si", 0.0023, 0.5009, 0.9996], ["Si", 0.1621, 0.8278, 0.9987], ["Si", 0.0019, 0.0015, 0.9995], ["Si", 0.169, 0.3367, 0.999], ["Si", 0.3388, 0.6704, 0.9989], ["Si", 0.3372, 0.1676, 0.9989], ["Si", 0.5015, 0.5052, 0.002], ["Si", 0.6703, 0.8342, 0.0034], ["Si", 0.5022, 0.0006, 0.999], ["Si", 0.6729, 0.339, 0.9993], ["Si", 0.8329, 0.6671, 0.002], ["Si", 0.8352, 0.1678, 0.9996], ["C", 0.1693, 0.6657, 0.0135], ["C", 0.3333, 0.9989, 0.0126], ["C", 0.17, 0.1688, 0.0125], ["C", 0.3336, 0.5019, 0.0141], ["C", 0.5027, 0.836, 0.0147], ["C", 0.5032, 0.3354, 0.0136], ["C", 0.6679, 0.667, 0.0162], ["C", 0.8371, 0.0036, 0.0146], ["C", 0.6682, 0.1693, 0.0129], ["C", 0.8371, 0.5021, 0.0143], ["C", 0.9998, 0.8347, 0.0145], ["C", 0.0014, 0.3342, 0.0139], ["Si", 0.1672, 0.6664, 0.0565], ["Si", 0.3332, 0.9997, 0.0562], ["Si", 0.1673, 0.167, 0.0564], ["Si", 0.3328, 0.5003, 0.0569], ["Si", 0.4998, 0.8338, 0.0572], ["Si", 0.5005, 0.3332, 0.0568], ["Si", 0.6668, 0.6665, 0.0582], ["Si", 0.8345, 0.0012, 0.0573], ["Si", 0.6668, 0.1671, 0.0565], ["Si", 0.8341, 0.5001, 0.0572], ["Si", 0.0002, 0.8338, 0.0571], ["Si", 0.0004, 0.3337, 0.0568], ["C", 0.1667, 0.5, 0.0711], ["C", 0.3333, 0.8333, 0.0711], ["C", 0.1667, 1.0, 0.0711], ["C", 0.3333, 0.3333, 0.0711], ["C", 0.5, 0.6667, 0.0711], ["C", 0.5, 0.1667, 0.0711], ["C", 0.6667, 0.5, 0.0711], ["C", 0.8333, 0.8333, 0.0711], ["C", 0.6667, 1.0, 0.0711], ["C", 0.8333, 0.3333, 0.0711], ["C", 0.0, 0.6667, 0.0711], ["C", 0.0, 0.1667, 0.0711], ["Si", 0.1667, 0.5, 0.114], ["Si", 0.3333, 0.8333, 0.114], ["Si", 0.1667, 1.0, 0.114], ["Si", 0.3333, 0.3333, 0.114], ["Si", 0.5, 0.6667, 0.114], ["Si", 0.5, 0.1667, 0.114], ["Si", 0.6667, 0.5, 0.114], ["Si", 0.8333, 0.8333, 0.114], ["Si", 0.6667, 1.0, 0.114], ["Si", 0.8333, 0.3333, 0.114], ["Si", 0.0, 0.6667, 0.114], ["Si", 0.0, 0.1667, 0.114], ["C", 0.1667, 0.6667, 0.1283], ["C", 0.3333, 0.0, 0.1283], ["C", 0.1667, 0.1667, 0.1283], ["C", 0.3333, 0.5, 0.1283], ["C", 0.5, 0.8333, 0.1283], ["C", 0.5, 0.3333, 0.1283], ["C", 0.6667, 0.6667, 0.1283], ["C", 0.8333, 0.0, 0.1283], ["C", 0.6667, 0.1667, 0.1283], ["C", 0.8333, 0.5, 0.1283], ["C", 0.0, 0.8333, 0.1283], ["C", 0.0, 0.3333, 0.1283], ["Si", 0.1667, 0.6667, 0.171], ["Si", 0.3333, 0.0, 0.171], ["Si", 0.1667, 0.1667, 0.171], ["Si", 0.3333, 0.5, 0.171], ["Si", 0.5, 0.8333, 0.171], ["Si", 0.5, 0.3333, 0.171], ["Si", 0.6667, 0.6667, 0.171], ["Si", 0.8333, 0.0, 0.171], ["Si", 0.6667, 0.1667, 0.171], ["Si", 0.8333, 0.5, 0.171], ["Si", 0.0, 0.8333, 0.171], ["Si", 0.0, 0.3333, 0.171], ["C", 1.0, 0.5, 0.1851], ["C", 0.1667, 0.8333, 0.1851], ["C", 0.0, 0.0, 0.1851], ["C", 0.1667, 0.3333, 0.1851], ["C", 0.3333, 0.6667, 0.1851], ["C", 0.3333, 0.1667, 0.1851], ["C", 0.5, 0.5, 0.1851], ["C", 0.6667, 0.8333, 0.1851], ["C", 0.5, 1.0, 0.1851], ["C", 0.6667, 0.3333, 0.1851], ["C", 0.8333, 0.6667, 0.1851], ["C", 0.8333, 0.1667, 0.1851], ["Si", 1.0, 0.5, 0.228], ["Si", 0.1667, 0.8333, 0.228], ["Si", 0.0, 0.0, 0.228], ["Si", 0.1667, 0.3333, 0.228], ["Si", 0.3333, 0.6667, 0.228], ["Si", 0.3333, 0.1667, 0.228], ["Si", 0.5, 0.5, 0.228], ["Si", 0.6667, 0.8333, 0.228], ["Si", 0.5, 1.0, 0.228], ["Si", 0.6667, 0.3333, 0.228], ["Si", 0.8333, 0.6667, 0.228], ["Si", 0.8333, 0.1667, 0.228], ["C", 0.1667, 0.6667, 0.2423], ["C", 0.3333, 0.0, 0.2423], ["C", 0.1667, 0.1667, 0.2423], ["C", 0.3333, 0.5, 0.2423], ["C", 0.5, 0.8333, 0.2423], ["C", 0.5, 0.3333, 0.2423], ["C", 0.6667, 0.6667, 0.2423], ["C", 0.8333, 0.0, 0.2423], ["C", 0.6667, 0.1667, 0.2423], ["C", 0.8333, 0.5, 0.2423], ["C", 0.0, 0.8333, 0.2423], ["C", 0.0, 0.3333, 0.2423], ["H", 0.1667, 0.6667, 0.2665], ["H", 0.3333, 0.0, 0.2665], ["H", 0.1667, 0.1667, 0.2665], ["H", 0.3333, 0.5, 0.2665], ["H", 0.5, 0.8333, 0.2665], ["H", 0.5, 0.3333, 0.2665], ["H", 0.6667, 0.6667, 0.2665], ["H", 0.8333, 0.0, 0.2665], ["H", 0.6667, 0.1667, 0.2665], ["H", 0.8333, 0.5, 0.2665], ["H", 0.0, 0.8333, 0.2665], ["H", 0.0, 0.3333, 0.2665], ["O", 0.9863, 0.4963, 0.6554], ["O", 0.051, 0.7682, 0.7124], ["O", 0.7924, 0.7072, 0.7197], ["Zr", 0.5229, 0.8421, 0.9369], ["Zr", 0.8973, 0.365, 0.6901], ["Zr", 0.3308, 0.5081, 0.6855], ["O", 0.4062, 0.8569, 0.7967], ["O", 0.822, 0.4755, 0.7131], ["O", 0.0971, 0.2646, 0.8384], ["O", 0.4686, 0.1068, 0.761], ["O", 0.5714, 0.7248, 0.7614], ["O", 0.6426, 0.89, 0.8245], ["O", 0.9915, 0.9945, 0.9619], ["O", 0.0086, 0.1987, 0.8999], ["O", 0.6841, 0.0455, 0.7642], ["O", 0.4048, 0.3538, 0.9018], ["Zr", 0.9515, 0.8912, 0.6975], ["Zr", 0.8135, 0.4774, 0.8077], ["O", 0.9879, 0.489, 0.9618], ["O", 0.3637, 0.6855, 0.9622], ["O", 0.9967, 0.5148, 0.831], ["Zr", 0.4867, 0.8505, 0.7555], ["O", 0.819, 0.661, 0.9644], ["Zr", 0.4932, 0.4727, 0.7495], ["O", 0.183, 0.0699, 0.8722], ["Zr", 0.9045, 0.0797, 0.7548], ["Zr", 0.675, 0.528, 0.688], ["O", 0.3319, 0.6696, 0.6593], ["Zr", 0.6632, 0.9846, 0.686], ["O", 0.3342, 0.2768, 0.7624], ["Zr", 0.6668, 0.258, 0.7483], ["O", 0.3433, 0.1729, 0.6563], ["O", 0.3556, 0.1802, 0.9612], ["O", 0.2202, 0.1022, 0.803], ["Zr", 0.6392, 0.077, 0.8157], ["O", 0.9218, 0.2886, 0.7325], ["Zr", 0.8395, 0.8343, 0.9374], ["O", 0.9875, 0.5433, 0.7705], ["O", 0.8521, 0.9319, 0.7861], ["Zr", 0.1854, 0.7099, 0.7948], ["O", 0.0758, 0.2589, 0.7735], ["O", 0.375, 0.3513, 0.8441], ["Ba", 0.2535, 0.9506, 0.9203], ["O", 0.693, 0.4115, 0.8444], ["O", 0.497, 0.4975, 0.6563], ["Zr", 0.9855, 0.3662, 0.8598], ["Zr", 0.1213, 0.4558, 0.7504], ["O", 0.8273, 0.6785, 0.6587], ["O", 0.7059, 0.8599, 0.9101], ["Zr", 0.9964, 0.3126, 0.9353], ["O", 0.0034, 0.9958, 0.6584], ["O", 0.6819, 0.3601, 0.9615], ["O", 0.5098, 0.0174, 0.6572], ["O", 0.3093, 0.9971, 0.7124], ["Zr", 0.5745, 0.4693, 0.8659], ["O", 0.6642, 0.3486, 0.6587], ["O", 0.8048, 0.1792, 0.8461], ["O", 0.1273, 0.5313, 0.7041], ["O", 0.504, 0.5138, 0.9646], ["Zr", 0.2514, 0.0533, 0.7564], ["O", 0.6795, 0.4841, 0.909], ["O", 0.8426, 0.1728, 0.9621], ["O", 0.8285, 0.175, 0.6591], ["Zr", 0.8746, 0.552, 0.9297], ["Zr", 0.2611, 0.3368, 0.8024], ["O", 0.4851, 0.0851, 0.8396], ["O", 0.2921, 0.4528, 0.7308], ["O", 0.7437, 0.275, 0.7924], ["Ba", 0.3922, 0.7162, 0.855], ["O", 0.185, 0.829, 0.658], ["O", 0.8174, 0.9802, 0.712], ["O", 0.5091, 0.994, 0.9617], ["Zr", 0.6765, 0.7379, 0.8013], ["Zr", 0.2343, 0.7685, 0.6976], ["O", 0.1199, 0.8378, 0.7714], ["O", 0.8327, 0.6742, 0.7954], ["O", 0.1613, 0.3432, 0.9617], ["O", 0.5295, 0.328, 0.7149], ["O", 0.1841, 0.3499, 0.6588], ["Zr", 0.5089, 0.3669, 0.9406], ["O", 0.4703, 0.8565, 0.7084], ["O", 0.6653, 0.1716, 0.7054], ["O", 0.4787, 0.5106, 0.7948], ["Zr", 0.2145, 0.2832, 0.8776], ["O", 0.6666, 0.8456, 0.6568], ["O", 0.6874, 0.4558, 0.7635], ["Zr", 0.9164, 0.667, 0.7489], ["O", 0.1929, 0.464, 0.88], ["O", 0.2618, 0.7107, 0.7479], ["Ba", 0.8754, 0.9774, 0.8586], ["O", 0.4151, 0.845, 0.9026], ["O", 0.062, 0.0261, 0.7334], ["Zr", 0.2772, 0.0251, 0.8373], ["O", 0.5294, 0.5738, 0.7074], ["O", 0.2239, 0.5262, 0.7941], ["O", 0.9271, 0.4197, 0.9037], ["O", 0.6785, 0.8264, 0.9666], ["O", 0.1944, 0.8145, 0.835], ["Zr", 0.4654, 0.1527, 0.6869], ["O", 0.6389, 0.659, 0.8481], ["O", 0.1379, 0.8064, 0.9631], ["O", 0.9405, 0.7484, 0.9118]]}, "structure_after_r2scan": {"lattice_angstrom": [[9.228, 5.328, 0.0], [-9.228, 5.328, 0.0], [0.0, 0.0, 44.172]], "sites_fractional": [["Si", 0.9965, 0.4988, 0.6194], ["Si", 0.1681, 0.831, 0.6211], ["Si", 0.9999, 0.9985, 0.6213], ["Si", 0.1671, 0.3331, 0.6211], ["Si", 0.3305, 0.6656, 0.6212], ["Si", 0.3322, 0.1665, 0.6195], ["Si", 0.4978, 0.4982, 0.6191], ["Si", 0.6649, 0.8325, 0.6195], ["Si", 0.499, 0.0012, 0.6195], ["Si", 0.6652, 0.3354, 0.6207], ["Si", 0.8325, 0.6686, 0.621], ["Si", 0.8325, 0.1669, 0.6211], ["C", 0.1654, 0.6648, 0.6062], ["C", 0.332, 0.9991, 0.606], ["C", 0.1649, 0.1661, 0.6067], ["C", 0.3321, 0.5005, 0.6063], ["C", 0.4973, 0.8326, 0.6065], ["C", 0.4992, 0.3328, 0.6056], ["C", 0.6658, 0.6665, 0.6061], ["C", 0.8335, 0.0004, 0.6068], ["C", 0.667, 0.1686, 0.6066], ["C", 0.8309, 0.5014, 0.6063], ["C", 0.0008, 0.8326, 0.6071], ["C", 0.9995, 0.3319, 0.6068], ["Si", 0.1667, 0.6664, 0.5636], ["Si", 0.3328, 0.9995, 0.5634], ["Si", 0.166, 0.1665, 0.5637], ["Si", 0.3328, 0.5002, 0.5635], ["Si", 0.499, 0.8328, 0.5635], ["Si", 0.5001, 0.3332, 0.5632], ["Si", 0.6667, 0.6666, 0.5634], ["Si", 0.8337, 0.0005, 0.5638], ["Si", 0.6669, 0.1674, 0.5636], ["Si", 0.8325, 0.5004, 0.5635], ["Si", 0.0002, 0.8329, 0.5639], ["Si", 0.9999, 0.3326, 0.5637], ["C", 0.1667, 0.5, 0.5493], ["C", 0.3333, 0.8333, 0.5493], ["C", 0.1667, 1.0, 0.5493], ["C", 0.3333, 0.3333, 0.5493], ["C", 0.5, 0.6667, 0.5493], ["C", 0.5, 0.1667, 0.5493], ["C", 0.6667, 0.5, 0.5493], ["C", 0.8333, 0.8333, 0.5493], ["C", 0.6667, 1.0, 0.5493], ["C", 0.8333, 0.3333, 0.5493], ["C", 0.0, 0.6667, 0.5493], ["C", 0.0, 0.1667, 0.5493], ["Si", 0.1667, 0.5, 0.5064], ["Si", 0.3333, 0.8333, 0.5064], ["Si", 0.1667, 1.0, 0.5064], ["Si", 0.3333, 0.3333, 0.5064], ["Si", 0.5, 0.6667, 0.5064], ["Si", 0.5, 0.1667, 0.5064], ["Si", 0.6667, 0.5, 0.5064], ["Si", 0.8333, 0.8333, 0.5064], ["Si", 0.6667, 1.0, 0.5064], ["Si", 0.8333, 0.3333, 0.5064], ["Si", 0.0, 0.6667, 0.5064], ["Si", 0.0, 0.1667, 0.5064], ["C", 0.1667, 0.6667, 0.4921], ["C", 0.3333, 0.0, 0.4921], ["C", 0.1667, 0.1667, 0.4921], ["C", 0.3333, 0.5, 0.4921], ["C", 0.5, 0.8333, 0.4921], ["C", 0.5, 0.3333, 0.4921], ["C", 0.6667, 0.6667, 0.4921], ["C", 0.8333, 0.0, 0.4921], ["C", 0.6667, 0.1667, 0.4921], ["C", 0.8333, 0.5, 0.4921], ["C", 0.0, 0.8333, 0.4921], ["C", 0.0, 0.3333, 0.4921], ["Si", 0.1667, 0.6667, 0.4494], ["Si", 0.3333, 0.0, 0.4494], ["Si", 0.1667, 0.1667, 0.4494], ["Si", 0.3333, 0.5, 0.4494], ["Si", 0.5, 0.8333, 0.4494], ["Si", 0.5, 0.3333, 0.4494], ["Si", 0.6667, 0.6667, 0.4494], ["Si", 0.8333, 0.0, 0.4494], ["Si", 0.6667, 0.1667, 0.4494], ["Si", 0.8333, 0.5, 0.4494], ["Si", 0.0, 0.8333, 0.4494], ["Si", 0.0, 0.3333, 0.4494], ["C", 1.0, 0.5, 0.4353], ["C", 0.1667, 0.8333, 0.4353], ["C", 0.0, 0.0, 0.4353], ["C", 0.1667, 0.3333, 0.4353], ["C", 0.3333, 0.6667, 0.4353], ["C", 0.3333, 0.1667, 0.4353], ["C", 0.5, 0.5, 0.4353], ["C", 0.6667, 0.8333, 0.4353], ["C", 0.5, 1.0, 0.4353], ["C", 0.6667, 0.3333, 0.4353], ["C", 0.8333, 0.6667, 0.4353], ["C", 0.8333, 0.1667, 0.4353], ["Si", 1.0, 0.5, 0.3924], ["Si", 0.1667, 0.8333, 0.3924], ["Si", 0.0, 0.0, 0.3924], ["Si", 0.1667, 0.3333, 0.3924], ["Si", 0.3333, 0.6667, 0.3924], ["Si", 0.3333, 0.1667, 0.3924], ["Si", 0.5, 0.5, 0.3924], ["Si", 0.6667, 0.8333, 0.3924], ["Si", 0.5, 1.0, 0.3924], ["Si", 0.6667, 0.3333, 0.3924], ["Si", 0.8333, 0.6667, 0.3924], ["Si", 0.8333, 0.1667, 0.3924], ["C", 0.1667, 0.6667, 0.3781], ["C", 0.3333, 0.0, 0.3781], ["C", 0.1667, 0.1667, 0.3781], ["C", 0.3333, 0.5, 0.3781], ["C", 0.5, 0.8333, 0.3781], ["C", 0.5, 0.3333, 0.3781], ["C", 0.6667, 0.6667, 0.3781], ["C", 0.8333, 0.0, 0.3781], ["C", 0.6667, 0.1667, 0.3781], ["C", 0.8333, 0.5, 0.3781], ["C", 0.0, 0.8333, 0.3781], ["C", 0.0, 0.3333, 0.3781], ["H", 0.1667, 0.6667, 0.3539], ["H", 0.3333, 0.0, 0.3539], ["H", 0.1667, 0.1667, 0.3539], ["H", 0.3333, 0.5, 0.3539], ["H", 0.5, 0.8333, 0.3539], ["H", 0.5, 0.3333, 0.3539], ["H", 0.6667, 0.6667, 0.3539], ["H", 0.8333, 0.0, 0.3539], ["H", 0.6667, 0.1667, 0.3539], ["H", 0.8333, 0.5, 0.3539], ["H", 0.0, 0.8333, 0.3539], ["H", 0.0, 0.3333, 0.3539], ["Si", 0.0005, 0.4991, 0.9994], ["Si", 0.1614, 0.8267, 0.9989], ["Si", 0.0001, 0.999, 0.9995], ["Si", 0.1673, 0.3349, 0.9992], ["Si", 0.3374, 0.6686, 0.999], ["Si", 0.3353, 0.1656, 0.9991], ["Si", 0.5, 0.5033, 0.0017], ["Si", 0.669, 0.8327, 0.0033], ["Si", 0.501, 0.999, 0.999], ["Si", 0.6707, 0.3369, 0.9993], ["Si", 0.8316, 0.6652, 0.0019], ["Si", 0.8337, 0.1658, 0.9997], ["C", 0.168, 0.6641, 0.0134], ["C", 0.3324, 0.9977, 0.0128], ["C", 0.1683, 0.167, 0.0126], ["C", 0.3325, 0.5003, 0.0141], ["C", 0.5017, 0.8346, 0.0147], ["C", 0.5016, 0.334, 0.0136], ["C", 0.6666, 0.6654, 0.0161], ["C", 0.8359, 0.0019, 0.0146], ["C", 0.6671, 0.1679, 0.0129], ["C", 0.8355, 0.5003, 0.0143], ["C", 0.9986, 0.8329, 0.0145], ["C", 0.0001, 0.3328, 0.0139], ["Si", 0.1669, 0.6658, 0.0564], ["Si", 0.333, 0.9993, 0.0562], ["Si", 0.1669, 0.1665, 0.0563], ["Si", 0.3326, 0.5, 0.0569], ["Si", 0.4997, 0.8336, 0.0571], ["Si", 0.5003, 0.3331, 0.0568], ["Si", 0.6665, 0.6662, 0.058], ["Si", 0.8342, 0.0008, 0.0572], ["Si", 0.6666, 0.1669, 0.0564], ["Si", 0.8339, 0.4999, 0.0571], ["Si", 0.9998, 0.8334, 0.057], ["Si", 0.0001, 0.3334, 0.0567], ["C", 0.1667, 0.5, 0.0711], ["C", 0.3333, 0.8333, 0.0711], ["C", 0.1667, 1.0, 0.0711], ["C", 0.3333, 0.3333, 0.0711], ["C", 0.5, 0.6667, 0.0711], ["C", 0.5, 0.1667, 0.0711], ["C", 0.6667, 0.5, 0.0711], ["C", 0.8333, 0.8333, 0.0711], ["C", 0.6667, 1.0, 0.0711], ["C", 0.8333, 0.3333, 0.0711], ["C", 0.0, 0.6667, 0.0711], ["C", 0.0, 0.1667, 0.0711], ["Si", 0.1667, 0.5, 0.114], ["Si", 0.3333, 0.8333, 0.114], ["Si", 0.1667, 1.0, 0.114], ["Si", 0.3333, 0.3333, 0.114], ["Si", 0.5, 0.6667, 0.114], ["Si", 0.5, 0.1667, 0.114], ["Si", 0.6667, 0.5, 0.114], ["Si", 0.8333, 0.8333, 0.114], ["Si", 0.6667, 1.0, 0.114], ["Si", 0.8333, 0.3333, 0.114], ["Si", 0.0, 0.6667, 0.114], ["Si", 0.0, 0.1667, 0.114], ["C", 0.1667, 0.6667, 0.1283], ["C", 0.3333, 0.0, 0.1283], ["C", 0.1667, 0.1667, 0.1283], ["C", 0.3333, 0.5, 0.1283], ["C", 0.5, 0.8333, 0.1283], ["C", 0.5, 0.3333, 0.1283], ["C", 0.6667, 0.6667, 0.1283], ["C", 0.8333, 0.0, 0.1283], ["C", 0.6667, 0.1667, 0.1283], ["C", 0.8333, 0.5, 0.1283], ["C", 0.0, 0.8333, 0.1283], ["C", 0.0, 0.3333, 0.1283], ["Si", 0.1667, 0.6667, 0.171], ["Si", 0.3333, 0.0, 0.171], ["Si", 0.1667, 0.1667, 0.171], ["Si", 0.3333, 0.5, 0.171], ["Si", 0.5, 0.8333, 0.171], ["Si", 0.5, 0.3333, 0.171], ["Si", 0.6667, 0.6667, 0.171], ["Si", 0.8333, 0.0, 0.171], ["Si", 0.6667, 0.1667, 0.171], ["Si", 0.8333, 0.5, 0.171], ["Si", 0.0, 0.8333, 0.171], ["Si", 0.0, 0.3333, 0.171], ["C", 1.0, 0.5, 0.1851], ["C", 0.1667, 0.8333, 0.1851], ["C", 0.0, 0.0, 0.1851], ["C", 0.1667, 0.3333, 0.1851], ["C", 0.3333, 0.6667, 0.1851], ["C", 0.3333, 0.1667, 0.1851], ["C", 0.5, 0.5, 0.1851], ["C", 0.6667, 0.8333, 0.1851], ["C", 0.5, 1.0, 0.1851], ["C", 0.6667, 0.3333, 0.1851], ["C", 0.8333, 0.6667, 0.1851], ["C", 0.8333, 0.1667, 0.1851], ["Si", 1.0, 0.5, 0.228], ["Si", 0.1667, 0.8333, 0.228], ["Si", 0.0, 0.0, 0.228], ["Si", 0.1667, 0.3333, 0.228], ["Si", 0.3333, 0.6667, 0.228], ["Si", 0.3333, 0.1667, 0.228], ["Si", 0.5, 0.5, 0.228], ["Si", 0.6667, 0.8333, 0.228], ["Si", 0.5, 1.0, 0.228], ["Si", 0.6667, 0.3333, 0.228], ["Si", 0.8333, 0.6667, 0.228], ["Si", 0.8333, 0.1667, 0.228], ["C", 0.1667, 0.6667, 0.2423], ["C", 0.3333, 0.0, 0.2423], ["C", 0.1667, 0.1667, 0.2423], ["C", 0.3333, 0.5, 0.2423], ["C", 0.5, 0.8333, 0.2423], ["C", 0.5, 0.3333, 0.2423], ["C", 0.6667, 0.6667, 0.2423], ["C", 0.8333, 0.0, 0.2423], ["C", 0.6667, 0.1667, 0.2423], ["C", 0.8333, 0.5, 0.2423], ["C", 0.0, 0.8333, 0.2423], ["C", 0.0, 0.3333, 0.2423], ["H", 0.1667, 0.6667, 0.2665], ["H", 0.3333, 0.0, 0.2665], ["H", 0.1667, 0.1667, 0.2665], ["H", 0.3333, 0.5, 0.2665], ["H", 0.5, 0.8333, 0.2665], ["H", 0.5, 0.3333, 0.2665], ["H", 0.6667, 0.6667, 0.2665], ["H", 0.8333, 0.0, 0.2665], ["H", 0.6667, 0.1667, 0.2665], ["H", 0.8333, 0.5, 0.2665], ["H", 0.0, 0.8333, 0.2665], ["H", 0.0, 0.3333, 0.2665], ["O", 0.9818, 0.49, 0.6558], ["O", 0.0426, 0.7532, 0.7115], ["O", 0.7838, 0.6941, 0.7195], ["Zr", 0.5196, 0.8385, 0.9371], ["Zr", 0.8884, 0.3536, 0.6895], ["Zr", 0.3236, 0.4962, 0.6856], ["O", 0.3921, 0.8334, 0.7976], ["O", 0.8142, 0.4654, 0.7126], ["O", 0.0874, 0.25, 0.838], ["O", 0.4588, 0.0783, 0.7602], ["O", 0.5594, 0.716, 0.7618], ["O", 0.6368, 0.8779, 0.8247], ["O", 0.989, 0.9894, 0.962], ["O", 0.0045, 0.1919, 0.9001], ["O", 0.6785, 0.032, 0.7638], ["O", 0.3956, 0.344, 0.9014], ["Zr", 0.9424, 0.8763, 0.6962], ["Zr", 0.8018, 0.4612, 0.8067], ["O", 0.9835, 0.4837, 0.9617], ["O", 0.3608, 0.682, 0.9622], ["O", 0.9885, 0.5027, 0.8304], ["Zr", 0.4736, 0.8408, 0.7557], ["O", 0.8165, 0.6567, 0.9643], ["Zr", 0.4807, 0.448, 0.749], ["O", 0.1675, 0.0532, 0.8725], ["Zr", 0.894, 0.0618, 0.7544], ["Zr", 0.6678, 0.5176, 0.6876], ["O", 0.3258, 0.6603, 0.6593], ["Zr", 0.6554, 0.9727, 0.6859], ["O", 0.3232, 0.2525, 0.7619], ["Zr", 0.6577, 0.2346, 0.7486], ["O", 0.34, 0.1674, 0.6562], ["O", 0.3523, 0.1764, 0.9614], ["O", 0.2046, 0.0799, 0.8024], ["Zr", 0.6331, 0.0646, 0.8171], ["O", 0.9109, 0.2757, 0.7321], ["Zr", 0.8359, 0.8289, 0.9376], ["O", 0.9756, 0.5255, 0.7701], ["O", 0.843, 0.9167, 0.7861], ["Zr", 0.1722, 0.6901, 0.7952], ["O", 0.0661, 0.2403, 0.7725], ["O", 0.3642, 0.32, 0.8431], ["Ba", 0.2523, 0.9497, 0.9211], ["O", 0.6841, 0.3942, 0.8437], ["O", 0.4941, 0.4935, 0.6563], ["Zr", 0.9797, 0.3561, 0.8596], ["Zr", 0.1124, 0.4398, 0.7499], ["O", 0.8222, 0.6717, 0.6587], ["O", 0.6989, 0.8479, 0.9097], ["Zr", 0.9944, 0.3076, 0.9357], ["O", 0.9995, 0.9896, 0.6583], ["O", 0.6771, 0.3568, 0.9615], ["O", 0.505, 0.0089, 0.657], ["O", 0.3004, 0.984, 0.7119], ["Zr", 0.5625, 0.4496, 0.8649], ["O", 0.6609, 0.3409, 0.6587], ["O", 0.7965, 0.1655, 0.8473], ["O", 0.1221, 0.5176, 0.7039], ["O", 0.5019, 0.5103, 0.9643], ["Zr", 0.2375, 0.0312, 0.7556], ["O", 0.6709, 0.4685, 0.908], ["O", 0.8402, 0.1685, 0.9622], ["O", 0.8238, 0.1669, 0.659], ["Zr", 0.8661, 0.5411, 0.9294], ["Zr", 0.2482, 0.3172, 0.8016], ["O", 0.4739, 0.0656, 0.84], ["O", 0.2797, 0.4293, 0.7302], ["O", 0.7353, 0.2573, 0.7928], ["Ba", 0.3879, 0.7109, 0.8557], ["O", 0.1814, 0.8236, 0.6578], ["O", 0.8104, 0.9662, 0.7113], ["O", 0.507, 0.9919, 0.9617], ["Zr", 0.6649, 0.7234, 0.8003], ["Zr", 0.2255, 0.7544, 0.6967], ["O", 0.108, 0.8177, 0.7712], ["O", 0.8165, 0.6549, 0.7937], ["O", 0.1596, 0.3403, 0.9619], ["O", 0.521, 0.3144, 0.7145], ["O", 0.1799, 0.3422, 0.6584], ["Zr", 0.5027, 0.3615, 0.9404], ["O", 0.4613, 0.8442, 0.7082], ["O", 0.6577, 0.1592, 0.7048], ["O", 0.4622, 0.4895, 0.7936], ["Zr", 0.2056, 0.2682, 0.877], ["O", 0.6624, 0.8383, 0.6565], ["O", 0.672, 0.4289, 0.7639], ["Zr", 0.9087, 0.6515, 0.7478], ["O", 0.1886, 0.4533, 0.8781], ["O", 0.2513, 0.6933, 0.7479], ["Ba", 0.8678, 0.9621, 0.8588], ["O", 0.4116, 0.8435, 0.9029], ["O", 0.0508, 0.0053, 0.7332], ["Zr", 0.266, 0.0126, 0.8375], ["O", 0.5203, 0.558, 0.7083], ["O", 0.2089, 0.504, 0.7937], ["O", 0.9254, 0.4135, 0.9035], ["O", 0.6775, 0.8261, 0.9664], ["O", 0.182, 0.8021, 0.8348], ["Zr", 0.4571, 0.1404, 0.6864], ["O", 0.6203, 0.6371, 0.8469], ["O", 0.1386, 0.8062, 0.9633], ["O", 0.9317, 0.738, 0.9118]]}, "definitions": "The barrier for holes is the channel's valence edge less the insulator's, and that for electrons is the insulator's conduction edge less the channel's. By our own rule, the glass's valence edge passes over one filled level for every 20 anions, which in oxides usually puts it 0.2 to 0.7 eV under the highest, and with nitrogen can put it further. Its conduction edge passes over up to as many empty levels that are spread over fewer than ten atoms.", "run_times": ["r²SCAN and HSE06 on the channel's crystal (8 atoms): 8 s on 16 vCPUs (Intel Xeon).", "melt, quench and vibrations of the glass with PET-MAD, 6 runs (99 atoms): 1,685 to 2,262 s each on 4 vCPUs (AMD EPYC, Intel Xeon).", "r²SCAN relaxation of the glass in the DFT code, 6 runs (99 atoms): 126 to 374 s each on 16 vCPUs (AMD EPYC).", "levels of the glass in the DFT code, once with HSE06 and twice with dielectric-dependent PBE0, 6 runs (99 atoms): 277 to 723 s each on 16 vCPUs (AMD EPYC, Intel Xeon).", "melt and quench of the insulator on the channel with PET-MAD, 10 runs (270 atoms): 706 to 1,478 s each on 16 vCPUs (AMD EPYC, Intel Xeon).", "r²SCAN relaxation of the stack in the DFT code, 10 runs (366 atoms): 231 to 493 s each on 16 vCPUs (AMD EPYC, Intel Xeon)."]}